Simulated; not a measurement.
{"formula": "C14H14O3", "space_group": "P-1", "property": "electric field gradients and quadrupole couplings", "method": {"name": "r²SCAN+rVV10", "program": "dft", "known_error": "In our tests on 74 crystals, 83 quadrupole couplings of various elements lay typically 10% from the measured ones, and within 25% four times in five, though small ones can be far off."}, "notes": ["The gradients are for atoms at rest. Vzz is the tensor's principal value of largest size. A coupling is the size of eQVzz/h, for the isotope's tabulated quadrupole moment Q (Stone, IAEA, INDC(NDS)-0833, 2021). A site's number counts its element's sites in the structure's order.", "Our tests had no ²H. Where water or a CH₃, NH₃ or NH₄ group turns, a measured coupling is an average, and can be far smaller.", "The remaining notes are on the crystal's structure and ground state.", "In a crystal of molecules, the gap in r²SCAN+rVV10 was typically 35 to 45% narrower than by G₀W₀ in our tests."], "caution": "Some of these results are doubtful; see the notes after them.", "values": {"sites": {"C1": {"Vzz_1e21_V_per_m2": 2.8, "asymmetry": 0.35}, "C2": {"Vzz_1e21_V_per_m2": 3.34, "asymmetry": 0.35}, "C3": {"Vzz_1e21_V_per_m2": 2.29, "asymmetry": 0.75}, "C4": {"Vzz_1e21_V_per_m2": 0.8, "asymmetry": 0.6}, "C5": {"Vzz_1e21_V_per_m2": 2.47, "asymmetry": 0.22}, "C6": {"Vzz_1e21_V_per_m2": -0.95, "asymmetry": 0.81}, "C7": {"Vzz_1e21_V_per_m2": 4.39, "asymmetry": 0.23}, "C8": {"Vzz_1e21_V_per_m2": 0.82, "asymmetry": 0.53}, "C9": {"Vzz_1e21_V_per_m2": -0.62, "asymmetry": 0.66}, "C10": {"Vzz_1e21_V_per_m2": 4.71, "asymmetry": 0.14}, "C11": {"Vzz_1e21_V_per_m2": -1.05, "asymmetry": 0.92}, "C12": {"Vzz_1e21_V_per_m2": -3.7, "asymmetry": 0.79}, "C13": {"Vzz_1e21_V_per_m2": 2.14, "asymmetry": 0.91}, "C14": {"Vzz_1e21_V_per_m2": 3.79, "asymmetry": 0.17}, "H1": {"Vzz_1e21_V_per_m2": 2.83, "asymmetry": 0.04, "isotope": "2H", "quadrupole_coupling_size_MHz": 0.195, "highest_NQR_line_MHz": 0.148}, "H2": {"Vzz_1e21_V_per_m2": 2.77, "asymmetry": 0.03, "isotope": "2H", "quadrupole_coupling_size_MHz": 0.192, "highest_NQR_line_MHz": 0.145}, "H3": {"Vzz_1e21_V_per_m2": 2.86, "asymmetry": 0.07, "isotope": "2H", "quadrupole_coupling_size_MHz": 0.197, "highest_NQR_line_MHz": 0.151}, "H4": {"Vzz_1e21_V_per_m2": 2.57, "asymmetry": 0.02, "isotope": "2H", "quadrupole_coupling_size_MHz": 0.178, "highest_NQR_line_MHz": 0.134}, "H5": {"Vzz_1e21_V_per_m2": 2.86, "asymmetry": 0.04, "isotope": "2H", "quadrupole_coupling_size_MHz": 0.197, "highest_NQR_line_MHz": 0.15}, "H6": {"Vzz_1e21_V_per_m2": 2.71, "asymmetry": 0.04, "isotope": "2H", "quadrupole_coupling_size_MHz": 0.188, "highest_NQR_line_MHz": 0.142}, "H7": {"Vzz_1e21_V_per_m2": 2.78, "asymmetry": 0.03, "isotope": "2H", "quadrupole_coupling_size_MHz": 0.192, "highest_NQR_line_MHz": 0.145}, "H8": {"Vzz_1e21_V_per_m2": 2.61, "asymmetry": 0.02, "isotope": "2H", "quadrupole_coupling_size_MHz": 0.18, "highest_NQR_line_MHz": 0.136}, "H9": {"Vzz_1e21_V_per_m2": 2.72, "asymmetry": 0.04, "isotope": "2H", "quadrupole_coupling_size_MHz": 0.188, "highest_NQR_line_MHz": 0.142}, "H10": {"Vzz_1e21_V_per_m2": 2.48, "asymmetry": 0.05, "isotope": "2H", "quadrupole_coupling_size_MHz": 0.171, "highest_NQR_line_MHz": 0.13}, "H11": {"Vzz_1e21_V_per_m2": 2.59, "asymmetry": 0.04, "isotope": "2H", "quadrupole_coupling_size_MHz": 0.179, "highest_NQR_line_MHz": 0.136}, "H12": {"Vzz_1e21_V_per_m2": 2.76, "asymmetry": 0.04, "isotope": "2H", "quadrupole_coupling_size_MHz": 0.191, "highest_NQR_line_MHz": 0.145}, "H13": {"Vzz_1e21_V_per_m2": 2.9, "asymmetry": 0.03, "isotope": "2H", "quadrupole_coupling_size_MHz": 0.2, "highest_NQR_line_MHz": 0.152}, "H14": {"Vzz_1e21_V_per_m2": 2.77, "asymmetry": 0.04, "isotope": "2H", "quadrupole_coupling_size_MHz": 0.192, "highest_NQR_line_MHz": 0.145}, "O1": {"Vzz_1e21_V_per_m2": 14.9, "asymmetry": 0.5, "Vzz_axis": "at 38° to its shortest bond (to C)", "isotope": "17O", "quadrupole_coupling_size_MHz": 9.22, "highest_NQR_line_MHz": 2.65}, "O2": {"Vzz_1e21_V_per_m2": -16.3, "asymmetry": 0.12, "Vzz_axis": "at 90° to its shortest bond (to C)", "isotope": "17O", "quadrupole_coupling_size_MHz": 10.1, "highest_NQR_line_MHz": 3.02}, "O3": {"Vzz_1e21_V_per_m2": -14.0, "asymmetry": 0.04, "Vzz_axis": "at 89° to its shortest bond (to C)", "isotope": "17O", "quadrupole_coupling_size_MHz": 8.68, "highest_NQR_line_MHz": 2.6}}}, "structure": {"cell": {"a": 7.667, "b": 8.365, "c": 9.407, "alpha": 110.14, "beta": 107.13, "gamma": 96.94}, "sites": [["C", "2i", 0.0043, 0.3558, 0.2376], ["C", "2i", 0.0292, 0.0548, 0.2259], ["C", "2i", 0.0638, 0.8189, 0.8191], ["C", "2i", 0.0375, 0.284, 0.8701], ["C", "2i", 0.0765, 0.1137, 0.8677], ["C", "2i", 0.199, 0.4599, 0.3522], ["C", "2i", 0.212, 0.1152, 0.3639], ["C", "2i", 0.2128, 0.2668, 0.5154], ["C", "2i", 0.254, 0.9189, 0.9463], ["C", "2i", 0.2525, 0.1083, 0.9804], ["C", "2i", 0.2619, 0.4511, 0.5198], ["C", "2i", 0.3328, 0.0397, 0.5811], ["C", "2i", 0.3416, 0.2299, 0.6482], ["C", "2i", 0.4552, 0.3392, 0.7973], ["H", "2i", 0.1028, 0.7069, 0.1283], ["H", "2i", 0.1432, 0.3903, 0.9774], ["H", "2i", 0.089, 0.5741, 0.8136], ["H", "2i", 0.0693, 0.2392, 0.517], ["H", "2i", 0.045, 0.3024, 0.7626], ["H", "2i", 0.215, 0.5981, 0.3711], ["H", "2i", 0.2829, 0.8963, 0.0579], ["H", "2i", 0.2966, 0.4133, 0.2918], ["H", "2i", 0.1997, 0.5369, 0.5966], ["H", "2i", 0.3301, 0.1534, 0.329], ["H", "2i", 0.3665, 0.8862, 0.9002], ["H", "2i", 0.414, 0.5057, 0.5783], ["H", "2i", 0.4607, 0.7125, 0.1226], ["H", "2i", 0.5312, 0.5202, 0.1575], ["O", "2i", 0.2482, 0.9744, 0.4169], ["O", "2i", 0.3772, 0.2366, 0.085], ["O", "2i", 0.3863, 0.9466, 0.6496]], "relaxed_in": "r²SCAN+rVV10", "starting_structure": "a measured one from the Crystallography Open Database"}, "ground_state": {"method": "r²SCAN+rVV10", "program": "dft", "energy_above_hull_meV_per_atom": 206, "magnetic_order": "none"}, "notes_on_the_results": {"notes": ["By Löwdin's projections, O1's p orbital along the axis of Vzz holds 1.27 electrons, and the two across it 1.70 each on average; O2's p orbital along the axis of Vzz holds 1.84 electrons, and the two across it 1.46 each on average; O3's p orbital along the axis of Vzz holds 1.80 electrons, and the two across it 1.47 each on average. These counts move charge from anions to cations, so they compare only between sites with like neighbours, and to about 0.03 electron. In our tests such counts followed large changes of a gradient, but not always those of about 10%.", "Where the asymmetry is near 1, Vzz's sign and axis say little.", "The remaining notes are on the crystal's structure and ground state.", "Its volume ends 8% smaller than in the measured structure from which it began. The calculation leaves out thermal and zero-point expansion."]}, "run_times": {"this_property": ["r²SCAN+rVV10 single point with electric field gradients (62 atoms, 96 k-points): 36 s on 16 vCPUs (Intel Xeon).", "r²SCAN+rVV10 single point (62 atoms, 96 k-points): 71 s on 16 vCPUs (Intel Xeon).", "Together these used 29 vCPU-minutes."]}}